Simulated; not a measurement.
{"material": "amorphous Hf₂Nb₂O₉ on Si₃Ge", "family": "amorphous insulators on silicon, germanium and other cubic channels", "design": {"channel": "Si3Ge", "host": "Hf", "guest": "Nb", "share": 0.5, "nitrogen": 0}, "what": "one periodic stack of amorphous Hf₂Nb₂O₉ and Si₃Ge(001), with two interfaces", "formula": "Hf18Nb18Ge24O97Si64", "method": "A stack is periodic, with two abrupt interfaces on Si₃Ge(001), and has no native oxide, interlayer, hydrogen or fixed charge. The insulator has just enough extra anions to take the electrons of the faces' cut bonds. The channel is an unstrained, ordered cell of eight atoms, and not a random alloy. The insulator was melted and quenched between the faces by the learned potential PET-MAD, with every mass set to 25 u, under restraints that keep the channel whole, its back bonds free of anions, the anions apart and the film unpolarised. Then r²SCAN relaxed it for up to about eight steps at one k-point, with the channel's inner planes held, and lined up the two sides by the potentials at their atoms. The insulator's edges are medians over 6 cells of the glass alone, which PET-MAD quenched and r²SCAN relaxed. They are from PBE0 with 1/ε∞ of exact exchange, in one snapshot of PET-MAD's zero-point and 300 K vibrations. The channel's edges are HSE06's at r²SCAN's lattice, with the valence edge raised as spin–orbit coupling raises r²SCAN's. The code is our DFT code, but for the channel's lattice and spin–orbit shift and the glass's ε∞, which are VASP's.", "check_against_measurements": {"summary": "This method failed its check, against internal photoemission from one group on 12 channels and photoemission from seven groups on silicon. Between channels, a change in the insulator's conduction edge over the channel's valence edge was 0.68 eV off (root mean square), where 0.5 was allowed and predicting no change gives 0.70. A change of insulator was 0.69 eV off for electrons, against 0.64, and 0.87 for holes, against 0.92. Without silica, both were about twice as far off as predicting no change. Against internal photoemission, the conduction edges of insulators other than silica lay 0.5 eV too low on silicon, on average, and 0.5 eV too high on germanium. Barriers for holes were 0.7 eV too high on average, and Al₂O₃'s and HfO₂'s on silicon 0.9 to 2.3 eV too high. Nine of the alloy channels weren't compared, SiGe among them. The channel's gap, which the barrier for electrons subtracts, is unchecked, as are the density, the permittivity and the bonds.", "properties": {}}, "caveats": ["The potential feels no long-range field, and it sets where the ions near the interface end up, and so the interface's dipole. Melting eight pairs again in r²SCAN moved their mean barriers by up to 0.7 eV, and the standard errors leave that out.", "A stack has a gap if r²SCAN gives it over 0.3 eV at its one k-point. The others are averaged in, and the mean is unsound if they are the majority.", "By our own rule, a cell is partly crystallised if its cations' strongest Bragg peak is over half a perfect crystal's. Glassy ones have 0.15 to 0.4 of it, and some lie between.", "The hybrid's gaps of these glasses can miss those of real films by about 2 eV either way. Silica's is 9.9 eV against a measured 8.9 (Afanas'ev and Stesmans, 2000)."], "against_photoemission": "This very pair wasn't compared. In the check's Al₂Hf₂O₇ on Si, the insulator's conduction edge over the channel's valence edge is 0.76 eV below one group's measured value, and the barrier for holes is 1.77 eV above one group's measured value. In the check's HfO₂ on Si, the insulator's conduction edge over the channel's valence edge is 0.65 eV below the median of 3 series of measurements (whose values span 0.1 eV), and the barrier for holes is 1.12 eV above the median of 6 series of measurements (whose values span 0.6 eV). In the check's Hf₀.₇Si₀.₃O₂ on Si, the insulator's conduction edge over the channel's valence edge is 0.37 eV below the median of 2 series of measurements (whose values span 0.5 eV), and the barrier for holes is 1.20 eV above the median of 2 series of measurements (whose values span 0.6 eV). In the check's Hf₀.₉Si₀.₁O₂ on Si, the insulator's conduction edge over the channel's valence edge is 0.25 eV below one group's measured value, and the barrier for holes is 0.63 eV above one group's measured value. This design may miss by another amount.", "this_stack": {"electron_barrier_ev": 0.245, "hole_barrier_ev": 4.328, "r2scan_gap_at_one_k_point_ev": 0.077}, "mean_of_all_stacks": {"electron_barrier_ev": 0.735, "hole_barrier_ev": 3.835, "percent_with_a_gap": 60.0}, "partly_crystallised": false, "strongest_bragg_peak_of_the_cations": 0.248, "mean_atom_of_the_channel_faces": {"bonds_to_insulator_anions": 2.125, "bonds_to_insulator_cations": 0.0, "bonds_along_the_face": 0.0, "share_with_under_four_bonds": 0.0}, "largest_force_left_ev_angstrom": 0.089, "quench_ps": 13.8, "structure_from_learned_potential": {"lattice_angstrom": [[10.99, 0.0, 0.0], [0.0, 10.99, 0.0], [0.0, 0.0, 35.297]], "sites_fractional": [["Si", 0.0108, 0.0309, 0.3944], ["Si", 0.2173, 0.2325, 0.393], ["Si", 0.9813, 0.4683, 0.393], ["Si", 0.28, 0.7638, 0.3924], ["Si", 0.4819, 0.9692, 0.3933], ["Si", 0.7798, 0.2618, 0.3944], ["Si", 0.5126, 0.5311, 0.3924], ["Si", 0.7181, 0.7329, 0.3933], ["Ge", 0.116, 0.3668, 0.3494], ["Si", 0.3734, 0.1242, 0.3567], ["Ge", 0.1206, 0.8733, 0.3575], ["Si", 0.3814, 0.6322, 0.3488], ["Ge", 0.6226, 0.3712, 0.3575], ["Si", 0.8805, 0.1312, 0.35], ["Ge", 0.6171, 0.8677, 0.3497], ["Si", 0.8733, 0.6242, 0.3567], ["Si", 0.9974, 0.2476, 0.3089], ["Ge", 0.2488, 0.9994, 0.3145], ["Si", 0.9977, 0.7482, 0.3153], ["Ge", 0.2497, 0.5, 0.3126], ["Si", 0.4978, 0.2481, 0.3153], ["Ge", 0.7501, 0.0003, 0.3128], ["Si", 0.4993, 0.7495, 0.3087], ["Ge", 0.749, 0.499, 0.3145], ["Si", 0.1236, 0.1264, 0.2724], ["Si", 0.3764, 0.3736, 0.2724], ["Si", 0.1236, 0.6264, 0.2724], ["Si", 0.3764, 0.8736, 0.2724], ["Si", 0.6236, 0.1264, 0.2724], ["Si", 0.8764, 0.3736, 0.2724], ["Si", 0.6236, 0.6264, 0.2724], ["Si", 0.8764, 0.8736, 0.2724], ["Si", 0.9986, 0.0014, 0.2344], ["Si", 0.2514, 0.2486, 0.2344], ["Si", 0.9986, 0.5014, 0.2344], ["Si", 0.2514, 0.7486, 0.2344], ["Si", 0.4986, 0.0014, 0.2344], ["Si", 0.7514, 0.2486, 0.2344], ["Si", 0.4986, 0.5014, 0.2344], ["Si", 0.7514, 0.7486, 0.2344], ["Ge", 0.1236, 0.3736, 0.1955], ["Si", 0.3764, 0.1264, 0.1955], ["Ge", 0.1236, 0.8736, 0.1955], ["Si", 0.3764, 0.6264, 0.1955], ["Ge", 0.6236, 0.3736, 0.1955], ["Si", 0.8764, 0.1264, 0.1955], ["Ge", 0.6236, 0.8736, 0.1955], ["Si", 0.8764, 0.6264, 0.1955], ["Si", 0.9986, 0.2486, 0.1557], ["Ge", 0.2514, 0.0014, 0.1557], ["Si", 0.9986, 0.7486, 0.1557], ["Ge", 0.2514, 0.5014, 0.1557], ["Si", 0.4986, 0.2486, 0.1557], ["Ge", 0.7514, 0.0014, 0.1557], ["Si", 0.4986, 0.7486, 0.1557], ["Ge", 0.7514, 0.5014, 0.1557], ["Si", 0.1236, 0.1264, 0.1168], ["Si", 0.3764, 0.3736, 0.1168], ["Si", 0.1236, 0.6264, 0.1168], ["Si", 0.3764, 0.8736, 0.1168], ["Si", 0.6236, 0.1264, 0.1168], ["Si", 0.8764, 0.3736, 0.1168], ["Si", 0.6236, 0.6264, 0.1168], ["Si", 0.8764, 0.8736, 0.1168], ["Si", 0.9978, 0.0027, 0.082], ["Si", 0.2543, 0.2492, 0.076], ["Si", 0.0044, 0.4965, 0.0775], ["Si", 0.2535, 0.7482, 0.0801], ["Si", 0.499, 0.0023, 0.0757], ["Si", 0.7507, 0.2486, 0.0789], ["Si", 0.499, 0.5006, 0.0812], ["Si", 0.7499, 0.7498, 0.079], ["Ge", 0.126, 0.3711, 0.0341], ["Si", 0.3851, 0.1334, 0.0347], ["Ge", 0.1242, 0.8787, 0.0463], ["Si", 0.392, 0.6378, 0.044], ["Ge", 0.6094, 0.3631, 0.0433], ["Si", 0.8827, 0.1254, 0.0425], ["Ge", 0.6201, 0.866, 0.0373], ["Si", 0.8794, 0.6275, 0.0425], ["Si", 0.0091, 0.2199, 0.9983], ["Ge", 0.2252, 0.0165, 0.0026], ["Si", 0.9994, 0.761, 0.0072], ["Ge", 0.2907, 0.498, 0.0018], ["Si", 0.4972, 0.2632, 0.9896], ["Ge", 0.7894, 0.9701, 0.0031], ["Si", 0.5489, 0.7486, 0.9843], ["Ge", 0.7233, 0.5174, 0.0091], ["O", 0.0695, 0.5023, 0.4276], ["O", 0.8603, 0.253, 0.817], ["O", 0.8903, 0.4365, 0.7509], ["Nb", 0.9012, 0.9573, 0.7046], ["O", 0.4157, 0.339, 0.7465], ["O", 0.6274, 0.4072, 0.6817], ["O", 0.4873, 0.9217, 0.7292], ["O", 0.4744, 0.5582, 0.8911], ["Nb", 0.4583, 0.1563, 0.9003], ["O", 0.4781, 0.181, 0.8458], ["O", 0.2364, 0.7615, 0.7693], ["O", 0.3128, 0.0659, 0.8876], ["Hf", 0.6278, 0.0683, 0.7463], ["O", 0.1713, 0.6303, 0.6938], ["Nb", 0.6175, 0.4811, 0.863], ["O", 0.1203, 0.1263, 0.4066], ["O", 0.7295, 0.9827, 0.5024], ["O", 0.9744, 0.5672, 0.8896], ["O", 0.6939, 0.1661, 0.6451], ["O", 0.8117, 0.01, 0.875], ["O", 0.0928, 0.8112, 0.9052], ["O", 0.6846, 0.9752, 0.7913], ["O", 0.9838, 0.8295, 0.6843], ["O", 0.5755, 0.0475, 0.9096], ["O", 0.7297, 0.7068, 0.767], ["Nb", 0.172, 0.6389, 0.8034], ["O", 0.9593, 0.0468, 0.8113], ["Nb", 0.7038, 0.9116, 0.9138], ["O", 0.865, 0.2575, 0.8893], ["O", 0.6843, 0.8148, 0.5813], ["O", 0.5091, 0.1309, 0.7], ["Hf", 0.6854, 0.818, 0.8174], ["O", 0.6065, 0.6161, 0.9904], ["O", 0.1084, 0.7703, 0.8363], ["O", 0.621, 0.6259, 0.406], ["O", 0.6141, 0.8123, 0.9471], ["O", 0.024, 0.2294, 0.6376], ["O", 0.0979, 0.6999, 0.9789], ["Nb", 0.3568, 0.6506, 0.6801], ["Hf", 0.7114, 0.9749, 0.5559], ["O", 0.5709, 0.0657, 0.5786], ["Hf", 0.8712, 0.6038, 0.787], ["O", 0.7506, 0.8192, 0.4286], ["O", 0.0134, 0.6583, 0.7507], ["Hf", 0.0894, 0.0518, 0.7737], ["O", 0.2792, 0.5461, 0.9509], ["O", 0.0817, 0.0653, 0.8771], ["O", 0.6145, 0.637, 0.8407], ["Nb", 0.5446, 0.0933, 0.6299], ["O", 0.4155, 0.2158, 0.9498], ["Hf", 0.6089, 0.7737, 0.7292], ["O", 0.7801, 0.4649, 0.9655], ["O", 0.405, 0.7442, 0.9766], ["Nb", 0.752, 0.4787, 0.6515], ["O", 0.0202, 0.1042, 0.7163], ["Hf", 0.3735, 0.9194, 0.7813], ["O", 0.7872, 0.4732, 0.8189], ["O", 0.9166, 0.257, 0.965], ["O", 0.1162, 0.2316, 0.7712], ["Hf", 0.7657, 0.3147, 0.9386], ["O", 0.4248, 0.4973, 0.4271], ["O", 0.3252, 0.7796, 0.8969], ["Nb", 0.6209, 0.7628, 0.6303], ["O", 0.555, 0.3386, 0.9019], ["Nb", 0.4715, 0.2595, 0.7993], ["O", 0.9247, 0.9977, 0.4297], ["Nb", 0.1149, 0.1828, 0.6798], ["O", 0.5681, 0.0016, 0.4286], ["Hf", 0.0339, 0.5173, 0.7128], ["O", 0.2511, 0.3208, 0.4275], ["O", 0.6323, 0.253, 0.7705], ["Nb", 0.2363, 0.3332, 0.751], ["Hf", 0.1347, 0.7998, 0.7205], ["O", 0.5966, 0.8468, 0.8672], ["Hf", 0.2147, 0.2033, 0.8528], ["O", 0.8936, 0.5285, 0.6779], ["O", 0.0032, 0.9065, 0.7498], ["O", 0.8752, 0.3712, 0.4066], ["O", 0.7606, 0.4539, 0.891], ["O", 0.1937, 0.0406, 0.6668], ["O", 0.9012, 0.8569, 0.99], ["Hf", 0.4484, 0.7234, 0.8563], ["O", 0.3088, 0.6117, 0.8304], ["O", 0.2433, 0.9264, 0.9616], ["Nb", 0.9674, 0.7281, 0.8772], ["O", 0.4626, 0.6624, 0.7194], ["O", 0.4554, 0.7083, 0.6385], ["Hf", 0.2097, 0.9128, 0.869], ["O", 0.2411, 0.9784, 0.7411], ["O", 0.6763, 0.7134, 0.6804], ["O", 0.1887, 0.492, 0.7619], ["O", 0.8169, 0.3523, 0.6228], ["O", 0.352, 0.8669, 0.8348], ["O", 0.8584, 0.737, 0.8293], ["Nb", 0.2475, 0.4989, 0.4418], ["Hf", 0.9191, 0.415, 0.8576], ["O", 0.7345, 0.9277, 0.7189], ["O", 0.2927, 0.8258, 0.69], ["O", 0.1158, 0.1267, 0.9855], ["O", 0.5156, 0.7924, 0.7913], ["O", 0.4258, 0.4026, 0.9825], ["Hf", 0.2457, 0.7529, 0.9485], ["O", 0.8353, 0.0894, 0.5802], ["Hf", 0.3949, 0.4231, 0.9231], ["O", 0.3648, 0.477, 0.6765], ["O", 0.375, 0.872, 0.406], ["O", 0.7462, 0.1756, 0.4296], ["O", 0.2481, 0.5003, 0.4897], ["O", 0.6214, 0.9245, 0.6447], ["Nb", 0.8047, 0.2941, 0.7703], ["O", 0.2454, 0.6761, 0.4271], ["O", 0.7639, 0.0071, 0.9536], ["O", 0.4065, 0.9921, 0.6457], ["O", 0.2993, 0.296, 0.8065], ["Nb", 0.9261, 0.1178, 0.8588], ["O", 0.8868, 0.0438, 0.6587], ["O", 0.0635, 0.296, 0.8532], ["Nb", 0.8533, 0.1752, 0.6247], ["O", 0.4563, 0.2412, 0.6362], ["O", 0.2177, 0.0366, 0.816], ["O", 0.8342, 0.7895, 0.9042], ["Hf", 0.745, 0.9962, 0.4451], ["O", 0.5437, 0.3964, 0.8234], ["O", 0.2866, 0.2103, 0.7028], ["Hf", 0.463, 0.3232, 0.6867], ["O", 0.8081, 0.1564, 0.7402], ["O", 0.1139, 0.3536, 0.7054], ["O", 0.6342, 0.2432, 0.9713], ["O", 0.6943, 0.5923, 0.6181], ["O", 0.3051, 0.312, 0.8893], ["O", 0.0237, 0.5435, 0.8183], ["Nb", 0.3537, 0.0181, 0.694], ["O", 0.4609, 0.088, 0.7781]]}, "structure_after_r2scan": {"lattice_angstrom": [[10.99, 0.0, 0.0], [0.0, 10.99, 0.0], [0.0, 0.0, 35.297]], "sites_fractional": [["Si", 0.0101, 0.0309, 0.3925], ["Si", 0.2185, 0.2328, 0.3912], ["Si", 0.9826, 0.4686, 0.3911], ["Si", 0.2815, 0.7621, 0.3906], ["Si", 0.4832, 0.9695, 0.3912], ["Si", 0.7808, 0.2602, 0.3925], ["Si", 0.512, 0.5316, 0.3907], ["Si", 0.7195, 0.7333, 0.3912], ["Ge", 0.1182, 0.3683, 0.3479], ["Si", 0.3745, 0.1248, 0.3555], ["Ge", 0.1203, 0.8721, 0.3566], ["Si", 0.3808, 0.6308, 0.3471], ["Ge", 0.622, 0.3705, 0.3566], ["Si", 0.8798, 0.1298, 0.3483], ["Ge", 0.6192, 0.8692, 0.3481], ["Si", 0.8747, 0.6246, 0.3555], ["Si", 0.9978, 0.2478, 0.3087], ["Ge", 0.2488, 0.9992, 0.3143], ["Si", 0.9979, 0.748, 0.3146], ["Ge", 0.2504, 0.5005, 0.3116], ["Si", 0.498, 0.248, 0.3146], ["Ge", 0.7509, 0.0009, 0.3117], ["Si", 0.4993, 0.7493, 0.3084], ["Ge", 0.7493, 0.4989, 0.3143], ["Si", 0.1236, 0.1264, 0.2724], ["Si", 0.3764, 0.3736, 0.2724], ["Si", 0.1236, 0.6264, 0.2724], ["Si", 0.3764, 0.8736, 0.2724], ["Si", 0.6236, 0.1264, 0.2724], ["Si", 0.8764, 0.3736, 0.2724], ["Si", 0.6236, 0.6264, 0.2724], ["Si", 0.8764, 0.8736, 0.2724], ["Si", 0.9986, 0.0014, 0.2344], ["Si", 0.2514, 0.2486, 0.2344], ["Si", 0.9986, 0.5014, 0.2344], ["Si", 0.2514, 0.7486, 0.2344], ["Si", 0.4986, 0.0014, 0.2344], ["Si", 0.7514, 0.2486, 0.2344], ["Si", 0.4986, 0.5014, 0.2344], ["Si", 0.7514, 0.7486, 0.2344], ["Ge", 0.1236, 0.3736, 0.1955], ["Si", 0.3764, 0.1264, 0.1955], ["Ge", 0.1236, 0.8736, 0.1955], ["Si", 0.3764, 0.6264, 0.1955], ["Ge", 0.6236, 0.3736, 0.1955], ["Si", 0.8764, 0.1264, 0.1955], ["Ge", 0.6236, 0.8736, 0.1955], ["Si", 0.8764, 0.6264, 0.1955], ["Si", 0.9986, 0.2486, 0.1557], ["Ge", 0.2514, 0.0014, 0.1557], ["Si", 0.9986, 0.7486, 0.1557], ["Ge", 0.2514, 0.5014, 0.1557], ["Si", 0.4986, 0.2486, 0.1557], ["Ge", 0.7514, 0.0014, 0.1557], ["Si", 0.4986, 0.7486, 0.1557], ["Ge", 0.7514, 0.5014, 0.1557], ["Si", 0.1236, 0.1264, 0.1168], ["Si", 0.3764, 0.3736, 0.1168], ["Si", 0.1236, 0.6264, 0.1168], ["Si", 0.3764, 0.8736, 0.1168], ["Si", 0.6236, 0.1264, 0.1168], ["Si", 0.8764, 0.3736, 0.1168], ["Si", 0.6236, 0.6264, 0.1168], ["Si", 0.8764, 0.8736, 0.1168], ["Si", 0.9985, 0.0015, 0.0816], ["Si", 0.2533, 0.2498, 0.0756], ["Si", 0.0015, 0.499, 0.0772], ["Si", 0.2547, 0.7468, 0.0795], ["Si", 0.4986, 0.0032, 0.0754], ["Si", 0.7495, 0.2502, 0.0783], ["Si", 0.4977, 0.5006, 0.0803], ["Si", 0.7484, 0.7516, 0.0783], ["Ge", 0.1252, 0.3753, 0.0341], ["Si", 0.3829, 0.132, 0.0333], ["Ge", 0.1237, 0.8767, 0.0447], ["Si", 0.4002, 0.6452, 0.0419], ["Ge", 0.6137, 0.3693, 0.0407], ["Si", 0.8834, 0.1271, 0.0422], ["Ge", 0.6231, 0.8732, 0.0355], ["Si", 0.8767, 0.6294, 0.0409], ["Si", 0.0125, 0.2223, 0.9995], ["Ge", 0.2215, 0.017, 0.0011], ["Si", 0.9928, 0.7657, 0.0055], ["Ge", 0.2881, 0.5042, 0.0033], ["Si", 0.4955, 0.2682, 0.9904], ["Ge", 0.7902, 0.9769, 0.0015], ["Si", 0.5334, 0.7432, 0.9886], ["Ge", 0.7241, 0.5238, 0.005], ["O", 0.0701, 0.5022, 0.4259], ["O", 0.842, 0.2526, 0.8161], ["O", 0.8876, 0.442, 0.7468], ["Nb", 0.8993, 0.9477, 0.7004], ["O", 0.4034, 0.333, 0.7439], ["O", 0.6369, 0.4048, 0.6828], ["O", 0.4817, 0.9269, 0.7276], ["O", 0.4532, 0.5574, 0.8918], ["Nb", 0.4412, 0.1578, 0.9006], ["O", 0.443, 0.187, 0.8449], ["O", 0.2334, 0.7593, 0.7651], ["O", 0.2991, 0.0644, 0.8872], ["Hf", 0.6248, 0.0778, 0.744], ["O", 0.1743, 0.6324, 0.691], ["Nb", 0.5912, 0.4772, 0.8643], ["O", 0.1194, 0.1273, 0.4033], ["O", 0.7287, 0.9797, 0.5009], ["O", 0.9564, 0.5675, 0.8862], ["O", 0.7014, 0.1476, 0.6434], ["O", 0.7981, 0.0073, 0.8705], ["O", 0.0747, 0.8153, 0.9014], ["O", 0.6758, 0.9699, 0.7873], ["O", 0.978, 0.8142, 0.6822], ["O", 0.5632, 0.0502, 0.9065], ["O", 0.725, 0.7108, 0.7654], ["Nb", 0.1645, 0.6436, 0.8006], ["O", 0.949, 0.0517, 0.8077], ["Nb", 0.6868, 0.9129, 0.915], ["O", 0.8658, 0.2566, 0.8886], ["O", 0.6935, 0.8217, 0.5833], ["O", 0.5152, 0.1354, 0.6972], ["Hf", 0.6753, 0.8185, 0.8168], ["O", 0.6109, 0.6188, 0.9831], ["O", 0.0983, 0.7733, 0.8325], ["O", 0.6202, 0.6275, 0.4027], ["O", 0.6046, 0.8221, 0.9491], ["O", 0.0239, 0.2189, 0.6353], ["O", 0.084, 0.7029, 0.9753], ["Nb", 0.3605, 0.6451, 0.6783], ["Hf", 0.714, 0.9768, 0.5549], ["O", 0.5735, 0.0674, 0.5759], ["Hf", 0.8698, 0.6085, 0.7834], ["O", 0.7516, 0.8196, 0.4264], ["O", 0.0114, 0.6608, 0.7479], ["Hf", 0.0814, 0.0513, 0.7713], ["O", 0.2649, 0.546, 0.9517], ["O", 0.0698, 0.0676, 0.8733], ["O", 0.5975, 0.6314, 0.8403], ["Nb", 0.543, 0.0986, 0.6273], ["O", 0.4044, 0.2189, 0.9494], ["Hf", 0.606, 0.7842, 0.7288], ["O", 0.7813, 0.467, 0.9612], ["O", 0.4005, 0.7495, 0.969], ["Nb", 0.7566, 0.4703, 0.6491], ["O", 0.0015, 0.1038, 0.7141], ["Hf", 0.3698, 0.9238, 0.7803], ["O", 0.7867, 0.4721, 0.812], ["O", 0.9193, 0.259, 0.9658], ["O", 0.1073, 0.2298, 0.7656], ["Hf", 0.7717, 0.3103, 0.939], ["O", 0.4253, 0.4967, 0.4254], ["O", 0.3049, 0.7778, 0.8942], ["Nb", 0.619, 0.762, 0.6298], ["O", 0.5235, 0.337, 0.8974], ["Nb", 0.4562, 0.2614, 0.7976], ["O", 0.9247, 0.9968, 0.4277], ["Nb", 0.1122, 0.1711, 0.6787], ["O", 0.5694, 0.0016, 0.4264], ["Hf", 0.0355, 0.5186, 0.7103], ["O", 0.252, 0.3203, 0.4259], ["O", 0.6182, 0.2604, 0.7687], ["Nb", 0.2248, 0.3347, 0.7471], ["Hf", 0.1389, 0.8051, 0.7156], ["O", 0.5837, 0.845, 0.8661], ["Hf", 0.2035, 0.2064, 0.8513], ["O", 0.9003, 0.5236, 0.6729], ["O", 0.005, 0.9048, 0.7455], ["O", 0.8772, 0.3695, 0.4033], ["O", 0.7417, 0.4407, 0.8858], ["O", 0.1717, 0.0093, 0.6723], ["O", 0.8973, 0.8622, 0.9868], ["Hf", 0.4346, 0.7235, 0.8567], ["O", 0.3024, 0.6141, 0.8271], ["O", 0.2331, 0.9282, 0.959], ["Nb", 0.9493, 0.7303, 0.8758], ["O", 0.4695, 0.6636, 0.7166], ["O", 0.4566, 0.694, 0.6359], ["Hf", 0.1977, 0.9143, 0.8669], ["O", 0.2387, 0.9768, 0.7413], ["O", 0.6796, 0.7283, 0.6789], ["O", 0.1785, 0.4939, 0.7593], ["O", 0.8112, 0.3416, 0.6198], ["O", 0.343, 0.8669, 0.833], ["O", 0.8501, 0.7394, 0.8271], ["Nb", 0.2479, 0.4981, 0.4406], ["Hf", 0.9077, 0.4145, 0.8539], ["O", 0.7298, 0.9377, 0.7155], ["O", 0.3023, 0.8248, 0.6862], ["O", 0.1156, 0.1298, 0.9837], ["O", 0.5101, 0.7945, 0.7887], ["O", 0.4194, 0.4049, 0.9822], ["Hf", 0.2361, 0.7544, 0.9475], ["O", 0.8444, 0.0871, 0.5753], ["Hf", 0.3725, 0.4203, 0.9247], ["O", 0.3679, 0.4731, 0.6763], ["O", 0.3774, 0.8703, 0.4026], ["O", 0.7466, 0.1748, 0.4277], ["O", 0.2485, 0.4992, 0.4886], ["O", 0.5848, 0.9217, 0.6431], ["Nb", 0.7913, 0.3094, 0.77], ["O", 0.2465, 0.6755, 0.4253], ["O", 0.7597, 0.015, 0.951], ["O", 0.384, 0.0342, 0.6399], ["O", 0.285, 0.298, 0.8036], ["Nb", 0.9123, 0.1169, 0.8562], ["O", 0.8935, 0.0256, 0.6533], ["O", 0.0524, 0.2986, 0.847], ["Nb", 0.8588, 0.1657, 0.6215], ["O", 0.4766, 0.2579, 0.6332], ["O", 0.2088, 0.0385, 0.814], ["O", 0.8148, 0.7895, 0.902], ["Hf", 0.7449, 0.9951, 0.4444], ["O", 0.5347, 0.3964, 0.8213], ["O", 0.2829, 0.195, 0.6968], ["Hf", 0.4728, 0.322, 0.6853], ["O", 0.7964, 0.1748, 0.7391], ["O", 0.1161, 0.356, 0.7004], ["O", 0.6253, 0.2487, 0.9664], ["O", 0.6944, 0.5875, 0.6187], ["O", 0.2777, 0.3118, 0.8909], ["O", 0.0175, 0.5477, 0.8156], ["Nb", 0.3455, 0.0115, 0.6906], ["O", 0.4574, 0.0922, 0.7772]]}, "definitions": "The barrier for holes is the channel's valence edge less the insulator's, and that for electrons is the insulator's conduction edge less the channel's. By our own rule, the glass's valence edge passes over one filled level for every 20 anions, which in oxides usually puts it 0.2 to 0.7 eV under the highest, and with nitrogen can put it further. Its conduction edge passes over up to as many empty levels that are spread over fewer than ten atoms.", "run_times": ["r²SCAN and HSE06 on the channel's crystal in our DFT code (8 atoms): 120 s on 16 vCPUs (Intel Xeon).", "melt, quench and vibrations of the glass with PET-MAD, 6 runs (104 atoms): 812 to 905 s each on 4 vCPUs (Intel Xeon).", "r²SCAN relaxation of the glass in our DFT code, 6 runs (104 atoms): 256 to 833 s each on 16 vCPUs (AMD EPYC, Intel Xeon).", "levels of the glass in our DFT code, once with HSE06 and twice with dielectric-dependent PBE0, 6 runs (104 atoms): 394 to 778 s each on 16 vCPUs (AMD EPYC, Intel Xeon).", "melt and quench of the insulator on the channel with PET-MAD, 10 runs (221 atoms): 998 to 1,683 s each on 16 vCPUs (AMD EPYC).", "r²SCAN relaxation of the stack in our DFT code, 10 runs (221 atoms): 234 to 936 s each on 16 vCPUs (AMD EPYC, Intel Xeon)."]}